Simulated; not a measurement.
{"title": "A matched pair for the selective deposition of SiGe or Ge: Ge₂H₆, with no inhibitor, on H-terminated SiGe and on SiO₂", "precursor": "Ge₂H₆ [digermane]", "series": ["Selective deposition: Ge₂H₆ [digermane], with no inhibitor, on two surfaces. The first is each member in turn, and the second is amorphous SiO₂ with 4.1 OH per nm²", "Selective deposition: each precursor, with no inhibitor, on two surfaces. The first is Si₀.₅Ge₀.₅(100)-(2×1), with one H on each dimer atom, and the second is amorphous SiO₂ with 4.1 OH per nm²"], "method": "Plane-wave PAW DFT, on periodic slabs. Learned potentials quenched any glass and proposed the poses and paths, and r²SCAN+rVV10 refined the lowest, so it gives the structures, bond lengths and charges. The other functionals' energies are single points on those structures, with hybrids only where the slab has a gap. A lower pose or path may exist, and only a few sorts of first reaction were searched.", "known_errors": "Such calculations failed our test of whether they predict a measured selectivity. A kinetic rule, which we fixed beforehand, turned their energies into a call of growth on one surface, on the other, or with no selectivity. It was right for 22 of 50 published cases (44%), where always saying “no selectivity” is right for 25. Of the 25 selective cases it got 6 and had 3 backwards, and it called 9 of the other 25 selective. Where all the functionals agreed it was right for 19 of 38. On 24 further cases it got 11, as does that same guess. This tests the slabs, the energies and that rule together, and says nothing of any one energy's accuracy. The simpler comparisons of rates that are given here weren't tested themselves, and neither they nor the methods' agreement should be read as a forecast of whether or where a film grows. Each surface is one small, ideal patch, which is taken to stay as it is. A rate is that of the most reactive site that was found, however scarce, so a face with few such sites can seem as reactive as one with many. Steps, grain boundaries, dirt, later reactions, the precursor's decomposition in the gas and the growth of nuclei are left out, so a ratio of first steps' rates isn't a film's selectivity. This method's transition states missed our check against measurements: r²SCAN+rVV10 put 18 of 19, mostly of small molecules on silicon and metals, lower against the gas than experiments do, and was off by 0.38 eV on average (76% of their mean size, or 3.7 decades in a rate at 250 °C), and rev-vdW-DF2 by 0.30 eV (59%). A second check judged r²SCAN+rVV10's mean errors by pass marks that we fixed beforehand. Its measurements are mostly of small molecules, and its desorptions mostly of weakly bound ones, near 200 K. The 55 free-energy barriers to desorption from metals were 22% off, mostly too high, which passes, but is no better than guessing one value for all (rev-vdW-DF2 was 30% off, mostly too low, and misses). Without Au and Ag r²SCAN+rVV10's error is 32%, which would miss. The 31 on bare oxides and graphite were 18% off, which passes (rev-vdW-DF2 was 29% off, and misses). The 20 prefactors of desorption were 1.5 decades off, mostly too high, which only just passes, but is no better than guessing one value for all. The 16 free-energy barriers to a first reaction on metals were 26% off, mostly too low, which misses (rev-vdW-DF2 was 26% off, mostly too low, and misses). The 14 free-energy barriers to a layer's decomposition on metals were 51% off, mostly too high, which misses, and is no better than guessing one value for all (rev-vdW-DF2 was 50% off, and misses). The worst was four times too high, in a perfect layer that left its fragments no free site, and 3 more layers gave no value. The 10 chances that a precursor reacts at a collision were 4.2 decades off, too high in 8, which misses, and is no better than guessing one value for all (rev-vdW-DF2 was 4.0 decades off, too high in 8, and misses). About half of those references are our estimates from the dose that saturates a face, whereas the calculation is for its best site. The 12 chances that H₂ or CH₄ reacts at a collision with a metal were 1.6 decades off, too high in 12, which passes (rev-vdW-DF2 was 1.0 decades off, too high in 10, and passes). The 43 full layers' densities were 27% off, which misses. On metals the outcome was right for 42 of 43 molecules that react on heating, and 18 of 27 that leave whole, which misses. Another 5 of its slowest cases hadn't ended. No rate was checked for a precursor of Mo, Ru or Hf, on a native oxide, or for any precursor on a layer. Our H-terminated SiGe(100) is taken to keep all its H, but a dimer's loss of H₂ costs only 1.7 eV on average in r²SCAN+rVV10. So a hot face has some bare dimers, whose reactions are left out, and can outweigh those that are given. The SiO₂ slab isn't in its lowest form. The values here count from the slab as it was prepared, unless they say otherwise.", "definitions": "Energies are electronic ones, in eV, with no zero-point term. A binding energy, a top and a reaction energy count from the surface and the molecule apart, and are negative where they lie lower. A reaction's top is its highest saddle, or what stands in for one, and its products may lie higher still. Its barrier is that top above the whole molecule's bound state, as it's given. No barrier was searched between that state and the gas or a path's start, so the desorption barrier is taken as the binding's size. A reaction's values are those of the site where its path was followed, and its product may lie lower at another. A table of the fastest reaction's rates takes each method's own fastest at each temperature. A star marks what is bound to the surface, and ·H a molecule or ligand that has taken up a hydrogen.", "rates": {"about": "Rates are by transition-state theory, from each named method's energies on r²SCAN+rVV10's structures, with a value for each temperature. The spread is the range of the methods' logarithms. rev-vdW-DF2 and optB88-vdW are close kin, so their agreement shows little. Gases are ideal, with their translation, rigid rotation, symmetry number and spin. Calculated vibrations are r²SCAN+rVV10's harmonic ones, of the whole molecule and of the surface's light atoms that it engages. A small imaginary one counts as real, and any under 50 cm⁻¹ is raised to that. Estimated vibrations come from a rule of ours, which turns a gas's rigid motions into soft vibrations and is fitted to calculated ones, so their prefactors are only typical ones. On 919 calculated states, most of them outside that fit, it misses the free energy's thermal part by 12% on average (about 13-fold in a rate at 280 °C), and by far more with bulky ligands, so it's shifted to match a like calculated state where there is one. Every site is taken to cover 0.2 nm², to match the calculated one, to ignore its neighbours and to trap each molecule that strikes it while it's empty. Desorption follows from that by detailed balance. “At once” marks a constant over kT/h, about 10¹³ s⁻¹, where this theory fails and no spread is given. A reaction's rate is how fast an unreacted site is converted for good, if that were its only reaction. A product can fall back until its by-product leaves, or until a further step uses it up, which is assumed to take a second. Only the time that a site spends unreacted is counted, so a rate can exceed that step's. The rate includes the wait for a molecule, so it can't exceed the collisions, and methods that all reach that limit may still differ on the barrier. Tunnelling, other conformers and a weakly bound molecule's free gliding are left out, so the spread isn't the whole error. These are single steps on an ideal face, and not rates of growth.", "celsius": [400, 500, 600], "pressures_Pa": {"precursor": 10}}, "surfaces": {"H-terminated SiGe": {"is": "Si₀.₅Ge₀.₅(100)-(2×1), with one H on each dimer atom", "note": "The alloy is one random arrangement, with each layer half Ge and every dimer Si–Ge, whereas Ge gathers at a real face.", "slab's_band_edges_from_the_vacuum_eV": {"r²SCAN+rVV10": {"highest_filled": -5.06, "lowest_empty": -3.38}, "HSE06-D3(BJ)": {"highest_filled": -5.27, "lowest_empty": -3.2}}}, "SiO₂": {"is": "amorphous SiO₂ with 4.1 OH per nm²", "note": "This is one patch of 1.5 nm² of one glass, whose sites differ from each other and from other patches'. It has strained small rings, and hollows about 5 Å deep.", "slab's_band_edges_from_the_vacuum_eV": {"r²SCAN+rVV10": {"highest_filled": -8.15, "lowest_empty": -1.93}, "HSE06-D3(BJ)": {"highest_filled": -9.09, "lowest_empty": -1.75}}}}, "precursor_on_the_clean_surfaces": {"H-terminated SiGe": {"cell": "1.22 nm², 80 atoms before the gas, 2×2 k-points and 510 eV", "whole_molecule": {"held_by": "no bond or hydrogen bond, going by distances", "shortest_distances_Å": {"its Ge to the face's H": 2.86}, "binding_energy_eV": {"r²SCAN+rVV10": -0.37, "rev-vdW-DF2": -0.34, "optB88-vdW": -0.46, "HSE06-D3(BJ)": -0.56, "ωB97M-V": -0.51, "spread": "0.22 eV (59%)"}, "vibrations": "calculated", "desorption": {"log10_rate_constant_per_second": {"r²SCAN+rVV10": ["at once", "at once", "at once"], "rev-vdW-DF2": ["at once", "at once", "at once"], "optB88-vdW": [13.1, "at once", "at once"], "HSE06-D3(BJ)": [12.4, 12.8, 13.0], "ωB97M-V": [12.8, 13.1, "at once"]}}}, "fastest_reaction_by_r²SCAN+rVV10_at_500_C": {"equation": "Ge₂H₆ → GeH₂(GeH₃)* + H*, opening one of the face's Si–Ge bonds", "sort": "scission of its Ge–H bond", "lengths_at_its_top_Å": {"Ge–H, parting": 1.62, "Ge–Si, parting": 3.48, "Ge–Ge, forming": 3.69, "H–Si, forming": 1.71}, "barrier_eV": {"r²SCAN+rVV10": 2.02, "rev-vdW-DF2": 1.82, "optB88-vdW": 1.83, "HSE06-D3(BJ)": 2.07, "ωB97M-V": 2.19, "spread": "0.37 eV (18%)"}, "top_eV": {"r²SCAN+rVV10": 1.66, "rev-vdW-DF2": 1.48, "optB88-vdW": 1.36, "HSE06-D3(BJ)": 1.51, "ωB97M-V": 1.69, "spread": "0.33 eV (20%)"}, "reaction_energy_eV": {"r²SCAN+rVV10": -0.52, "rev-vdW-DF2": -0.5, "optB88-vdW": -0.65, "HSE06-D3(BJ)": -0.7, "ωB97M-V": -0.63, "spread": "0.20 eV (38%)"}, "vibrations": "calculated and estimated", "log10_prefactor_per_second_at_500_C": 12.8}, "log10_rate_of_the_fastest_reaction_per_site_per_second": {"r²SCAN+rVV10": [-11.7, -10.1, -8.8], "rev-vdW-DF2": [-10.1, -8.6, -7.5], "optB88-vdW": [-9.5, -8.1, -7.0], "HSE06-D3(BJ)": [-10.1, -8.7, -7.5], "ωB97M-V": [-12.0, -10.3, -9.1], "spread": [2.5, 2.2, 2.1]}, "other_reactions": [{"equation": "Ge–H* + Ge₂H₆ → Ge–GeH₂(GeH₃)* + H₂", "doubts": ["Some of these results are doubtful; see the notes after them."], "r²SCAN+rVV10": {"top_eV": 1.61, "reaction_energy_with_the_by_product_in_the_gas_eV": -0.56}, "notes_on_the_results": {"doubts": ["Another proposed path, which might be lower, came to nothing in DFT."]}}, {"equation": "Si–H* + Ge₂H₆ → Si–GeH₂(GeH₃)* + H₂", "r²SCAN+rVV10": {"top_eV": 1.84, "reaction_energy_with_the_by_product_in_the_gas_eV": -0.47}}, {"equation": "Ge–H* + Ge₂H₆ → Ge–GeH₃* + GeH₄", "r²SCAN+rVV10": {"top_eV": 1.92, "reaction_energy_with_the_by_product_in_the_gas_eV": -0.27}}, {"equation": "Ge₂H₆ → GeH₃* + GeH₃*, opening one of the face's Si–Ge bonds", "doubts": ["Some of these results are doubtful; see the notes after them."], "r²SCAN+rVV10": {"top_eV": 2.08, "reaction_energy_eV": 1.19}, "notes_on_the_results": {"doubts": ["At 500 °C its product mostly falls back.", "Another proposed path, which might be lower, came to nothing in DFT."]}}]}, "SiO₂": {"cell": "1.45 nm², 101 atoms before the gas, 1×1 k-points and 540 eV", "whole_molecule": {"held_by": "1 dihydrogen bond between its H and the face's H", "shortest_distances_Å": {"its H to the face's H": 1.8}, "bader_charge_of_the_bound_molecule_e": 0.05, "binding_energy_eV": {"r²SCAN+rVV10": -0.53, "rev-vdW-DF2": -0.52, "optB88-vdW": -0.73, "HSE06-D3(BJ)": -0.71, "ωB97M-V": -0.58, "spread": "0.21 eV (40%)"}, "vibrations": "calculated", "desorption": {"log10_prefactor_per_second_at_500_C": 15.3, "log10_rate_constant_per_second": {"r²SCAN+rVV10": [12.5, 12.9, 13.2], "rev-vdW-DF2": [12.6, 12.9, 13.2], "optB88-vdW": [11.1, 11.6, 12.0], "HSE06-D3(BJ)": [11.2, 11.8, 12.2], "ωB97M-V": [12.2, 12.6, 12.9], "spread": [1.5, 1.3, 1.2]}}}, "fastest_reaction_by_r²SCAN+rVV10_at_500_C": {"equation": "O–H* + Ge₂H₆ → O–GeH₂(GeH₃)* + H₂", "sort": "exchange of its H with the face's O–H", "lengths_at_its_top_Å": {"O–H, parting": 1.7, "Ge–H, parting": 2.03, "H–H, forming": 0.8, "Ge–O, forming": 2.88}, "barrier_eV": {"r²SCAN+rVV10": 1.74, "rev-vdW-DF2": 1.64, "optB88-vdW": 1.67, "HSE06-D3(BJ)": 1.9, "ωB97M-V": 1.83, "spread": "0.26 eV (15%)"}, "top_eV": {"r²SCAN+rVV10": 1.21, "rev-vdW-DF2": 1.11, "optB88-vdW": 0.94, "HSE06-D3(BJ)": 1.19, "ωB97M-V": 1.24, "spread": "0.30 eV (25%)"}, "reaction_energy_with_the_by_product_in_the_gas_eV": {"r²SCAN+rVV10": -0.38, "rev-vdW-DF2": -0.4, "optB88-vdW": -0.57, "HSE06-D3(BJ)": -0.41, "ωB97M-V": -0.39, "spread": "0.19 eV (50%)"}, "desorption_barrier_of_the_by_product_eV": {"r²SCAN+rVV10": 0.01, "rev-vdW-DF2": 0.01, "optB88-vdW": 0.03, "HSE06-D3(BJ)": 0.04, "ωB97M-V": 0.02, "spread": "0.03 eV"}, "vibrations": "calculated", "log10_prefactor_per_second_at_500_C": 11.7}, "log10_rate_of_the_fastest_reaction_per_site_per_second": {"r²SCAN+rVV10": [-9.2, -8.0, -7.0], "rev-vdW-DF2": [-8.5, -7.4, -6.5], "optB88-vdW": [-7.2, -6.2, -5.5], "HSE06-D3(BJ)": [-9.1, -7.9, -7.0], "ωB97M-V": [-9.5, -8.2, -7.2], "spread": [2.3, 2.0, 1.7]}, "other_reactions": [{"equation": "O–H* + Ge₂H₆ → O–GeH₃* + GeH₄", "r²SCAN+rVV10": {"top_eV": 1.57, "reaction_energy_with_the_by_product_in_the_gas_eV": -0.1}}]}}, "comparison": {"about": "These are calculated steps on ideal slabs, and no forecast of whether or where a film grows, even where the methods agree. A rule that we built on such steps called 22 of 50 published cases of selective deposition rightly (44%), where always saying “no selectivity” gets 25. What follows comes from the same states as the rates above. The precursor's uptake is how often an empty site gains it for at least a second. Where the bound molecule stays that long, every collision is assumed to count, less any that a calculated saddle before that state turns back. Otherwise it's the collisions times the chance of its likeliest reaction that leaves its central atom there. It has a range where a product can fall back or carry that atom off, or where the whole molecule, if it ignored its neighbours, would fill most sites but leaves within a second, as the further step that uses that state up takes a second or no time. Where r²SCAN+rVV10 has a by-product leave within that second, its calculated exit is the further step, and gives no range.", "log10_of_the_precursor's_uptake_on_H-terminated SiGe_over_that_on_SiO₂": {"r²SCAN+rVV10": [-2.5, -2.1, -1.8], "rev-vdW-DF2": [-1.6, -1.3, -1.0], "optB88-vdW": [-2.2, -1.9, -1.6], "HSE06-D3(BJ)": [-1.0, -0.8, -0.6], "ωB97M-V": [-2.5, -2.0, -1.9], "spread": [1.5, 1.3, 1.3]}, "at_500_C": "By r²SCAN+rVV10, on H-terminated SiGe the precursor is taken up by reacting (Ge₂H₆ → GeH₂(GeH₃)* + H*, opening one of the face's Si–Ge bonds), at under 10^-10 s⁻¹. On H-terminated SiGe every H is taken to stay, but some may leave as H₂ at this temperature, and the uptake at the freed atoms, which is left out, could be far faster and so overturn any lead of the other face's. On SiO₂ the precursor is taken up by reacting (O–H* + Ge₂H₆ → O–GeH₂(GeH₃)* + H₂), at about 10^-8 s⁻¹. Its calculated uptake is at least tenfold faster on SiO₂ by r²SCAN+rVV10, rev-vdW-DF2, optB88-vdW and ωB97M-V, but within tenfold on the two by HSE06-D3(BJ). It's under 10^-4 s⁻¹ on both by all 5 methods."}, "run_times": {"about": "Measured hours of all the calculations that this pair draws on, most of which other records share. A card is a GPU.", "programs": ["dft", "dft", "PET-MAD-S 1.6.0", "simple-dftd3 1.7"], "r²SCAN+rVV10": {"core_hours": 210.73}, "rev-vdW-DF2": {"core_hours": 12.94}, "optB88-vdW": {"core_hours": 15.42}, "HSE06-D3(BJ)": {"core_hours": 67.28}, "ωB97M-V": {"core_hours": 169.18, "card_hours": 0.01}, "searches, and other runs": {"core_hours": 187.09, "card_hours": 0.27}}}